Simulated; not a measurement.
{"subject": "Diffusion of one Co adatom on Ru(0001) with Cu in a quarter of its top layer", "series": ["Adatoms on Ru(0001) with Cu in a quarter of its top layer, in which the adatom changes", "Co adatoms on Ru(0001), with a solute in a quarter of its top layer, in which the solute changes"], "substrate": "The cell has Cu₄Ru₆₀ and one adatom, in 10.79 × 10.79 Å at 60°, and is 21.9 Å high. It was cut from the hcp crystal (a = 2.697 Å in r²SCAN+rVV10, and r²SCAN+rVV10's c/a of 1.577), with close-packed rows along x, and its lowest 32 atoms are held. The added element's arrangement is a chosen model, p(2×2), and wasn't compared with others, such as mixed, clustered or misfitted ones. The clean slab was relaxed in each semilocal method, also from one random shake, which found nothing lower by over 0.02 eV. No other reconstruction was tried, whatever the real face does.", "method": {"r²SCAN+rVV10": "Plane-wave PAW in the DFT code, with a cutoff of 510 eV (the middle of a smooth one), 3 × 3 k-points centred on Γ, Gaussian smearing of 0.15 eV extrapolated to zero, and a dipole correction. Spin is collinear, with a free moment. Each site and saddle is converged to 0.03 eV/Å on DFT's own forces, and each saddle's DFT curvature along its path is negative or nearly zero, unless a doubt says otherwise. Forces had an SCF tolerance of 1e-6 eV an atom, which is looser than the default. Each energy had the default, and the program's search for lower electronic states. In a magnetic slab that search keeps the order of the slab's moments.", "PBEsol": "Converged in the same way at its own lattice constant (-0.2%), with a cutoff of 420 eV. Its points began at r²SCAN+rVV10's, and it had no search of its own for other sites or paths.", "RPBE": "Converged in the same way at its own lattice constant (+1.4%), with a cutoff of 420 eV. Its points began at r²SCAN+rVV10's, and it had no search of its own for other sites or paths.", "search": "The learned potential PET-OMat-S v1.0.0, corrected to this case's 18 r²SCAN+rVV10 points, proposed the structures. From 9 unlike places it found 4 sites and traced 4 paths between sites, and 6 exchanges with one surface atom, of which DFT followed the lowest if it came within about 0.6 eV of the hops. Every energy here is DFT's, but which sites a saddle joins, and the stability of each point in other directions, rest on that corrected potential. An exchange that DFT didn't follow can still end far below the adatom's lowest site.", "left_out": "The energies have no zero-point or thermal part, and no spin–orbit coupling. The cell is neutral, and the surface has no defects but those named."}, "known_errors": ["No measurement on a strained, capped, alloyed or partly covered metal was compared. Against 87 measured barriers on flat faces, mostly of metals, r²SCAN+rVV10's median error is 26% (0.08 eV), more often too high than too low, which misses our mark of 20%. Between cases that share an adatom or a substrate and differ by over 0.1 eV, it has the right order in 169 of 186 pairs, with a mean error of 47% of the mean difference. The measurements have errors too, and those of different laboratories sometimes differ severalfold. On the 67 that all three have, the median errors are 25% in r²SCAN+rVV10, 26% in PBEsol and 19% in RPBE.", "Against 26 measured adsorption energies of metal atoms, nearly all on metals, r²SCAN+rVV10's median error is 26% (0.53 eV; always guessing the measured median gives 15%), and it binds too strongly in 21. That misses our mark of 10%.", "A harder search from other starts, begun on another potential, was made for 24 random cases of this sort. It changed none of 31 barriers by over 0.03 eV, and 2 more had a value in only one of the searches. Rearranged structures are only met by chance, and it met one over 0.1 eV below the usual search's lowest in 1 of those cases. In one its lowest site was 1.6 eV (20%) higher.", "In 15 random cases on flat metals, two more layers with a finer k-mesh and more vacuum changed barriers by a mean of 0.01 eV (2% of their mean size) and at most 0.03 eV, and adsorption energies by a mean of 0.04 eV (1% or less of their mean size) and at most 0.14 eV. In 1 case the larger cell gave no barrier. In one more the two cells' lowest sites were unlike structures, 2.8 eV apart.", "In 11 random cases on flat metals, a wider cell changed barriers by a mean of 0.01 eV (3% of their mean size) and at most 0.07 eV, and adsorption energies by a mean of 0.04 eV (1% of their mean size) and at most 0.11 eV. In one more the two cells' lowest sites were unlike structures, 1.1 eV apart."], "meanings": "An adsorption energy is from the clean slab and the free atom, and is negative where the atom binds. A barrier for hopping is the highest saddle on the lowest route that was found from the adatom's lowest site to a copy of it, less that site's energy. A structure counts as rearranged, and not as a site, if an atom of the slab has left its place, or if the adatom lies over 2 Å below where it would touch the slab from above (by covalent radii).", "doubts": ["Some of these results are doubtful; see the notes after them."], "energies_eV": {"barrier for hopping, in the easiest direction": {"r²SCAN+rVV10": 0.412, "PBEsol": 0.793, "RPBE": 0.692}, "adsorption energy": {"r²SCAN+rVV10": -4.038, "PBEsol": -4.918, "RPBE": -3.639}}, "agreement_between_methods": ["The barrier for hopping spans 0.381 eV among these 3 methods, or 60% of their mean size.", "The adsorption energy spans 1.279 eV among these 3 methods, or 30% of their mean size.", "They agree on the sign of each energy that more than one of them gives."], "rates_per_second": {"about": "At 25, 100, 250 and 400 °C, for crossing one copy of that saddle from the site that its barrier counts from, by transition-state theory with no tunnelling or recrossing. Every method takes r²SCAN+rVV10's prefactors, which treat the adatom alone, on a held slab, as a quantum harmonic oscillator. The prefactors haven't been checked against measurements, and an error of 0.1 eV in a barrier changes a rate 49-fold at 25 °C and 5.6-fold at 400 °C.", "hopping, in the easiest direction": {"prefactor": "3.0e12, 3.0e12, 3.0e12, 3.0e12 (from vibrations of 3.6, 3.6 and 5.3 THz at the site, and 4.1 and 5.9 THz across the saddle)", "r²SCAN+rVV10": "3.2e5, 8.1e6, 3.2e8, 2.4e9", "PBEsol": "1.2e-1, 5.8e1, 6.8e4, 3.4e6", "RPBE": "5.9e0, 1.3e3, 6.4e5, 1.9e7", "fastest_over_slowest": "2.8e6, 1.4e5, 4.7e3, 7.1e2"}}, "routes_in_r²SCAN+rVV10": {"barrier for hopping, in the easiest direction": "Routes of this height span the whole plane. On the corrected potential one of them has 4 moves, of 1.3, 1.8, 1.8 and 1.3 Å, and advances by (2.7, -4.7) Å."}, "sites_and_saddles_in_r²SCAN+rVV10": {"lowest site": {"place": "an hcp hollow (above an atom of the second layer)", "nearest_neighbours_A": "3 Ru at 2.38", "height_over_the_clean_slab's_outermost_atom_A": 1.6, "most_displaced_atom_of_the_slab": "Ru, by 0.13 Å", "adatom's_Bader_charge_e": 0.18, "adatom's_Hirshfeld_moment_muB": 2.25, "cell's_moment_muB": 1.07, "change_in_the_work_function_eV": -0.34, "atoms_around_the_adatom_A": "Co 0.00 0.00 0.00; Ru 1.47 -0.85 -1.67; Ru 0.00 1.69 -1.67; Ru -1.47 -0.84 -1.67; Cu 2.69 1.55 -1.58; Cu 0.00 -3.11 -1.58; Cu -2.69 1.55 -1.58; Ru 0.00 0.00 -3.76"}, "saddle of the hop": {"energy_over_the_lowest_site_eV": 0.412, "place": "a bridge", "nearest_neighbours_A": "1 Ru at 2.33, 1 Cu at 2.34", "height_over_the_clean_slab's_outermost_atom_A": 1.75, "most_displaced_atom_of_the_slab": "Cu, by 0.13 Å", "adatom's_Bader_charge_e": 0.22, "adatom's_Hirshfeld_moment_muB": 2.24, "cell's_moment_muB": 7.02, "change_in_the_work_function_eV": -0.39, "adatom's_rough_share_of_the_motion_along_the_path": 0.97, "atoms_around_the_adatom_A": "Co 0.00 0.00 0.00; Ru -1.37 0.00 -1.89; Cu 1.51 -0.01 -1.79; Ru 0.05 2.28 -1.81; Ru 0.07 -2.28 -1.81; Ru -2.67 2.33 -1.85; Ru 0.06 0.77 -3.92; Ru -2.68 -2.35 -1.86; Ru 2.74 -2.36 -1.86; Ru 2.76 2.34 -1.86"}}, "clean_surface": {"work_function_eV": {"r²SCAN+rVV10": 5.0, "PBEsol": 5.04, "RPBE": 4.71}, "top_layer's_d_band_centre_from_the_Fermi_level_eV": {"r²SCAN+rVV10": {"Cu": -2.68, "Ru": -1.52}}, "largest_Hirshfeld_moment_of_an_atom_muB": {"r²SCAN+rVV10": 0.28, "PBEsol": 0.0, "RPBE": 0.0}}, "free_atom": {"moment_muB": {"r²SCAN+rVV10": 3.0, "PBEsol": 3.0, "RPBE": 3.0}}, "notes_on_the_results": {"doubts": ["The clean slab is magnetic in r²SCAN+rVV10 (up to 0.28 μB on an atom), but not in PBEsol and RPBE. That magnetism may be an error of the functional, which its values then carry."]}, "run_times": ["r²SCAN+rVV10 relaxation of a bulk metal in the DFT code (2 atoms): 12 s on 8 vCPUs (AMD EPYC).", "r²SCAN+rVV10 relaxation of a clean slab (64 atoms): 1,483 s on 16 vCPUs (AMD EPYC).", "search for sites and paths on the learned potential PET-OMat-S v1.0.0 (65 atoms): 166 s on 8 vCPUs (AMD EPYC).", "r²SCAN+rVV10 single points that steer the search in the DFT code, 3 runs (65 atoms): 25 to 34 s each on one H100.", "search for sites and paths on the learned potential PET-OMat-S v1.0.0, corrected to the DFT points so far, 2 runs (65 atoms): 125 to 184 s each on 8 vCPUs (AMD EPYC, Intel Xeon).", "r²SCAN+rVV10 points that settle a minimum, and its search for lower states, in the DFT code (65 atoms): 65 s on one H100.", "r²SCAN+rVV10 points that settle a saddle, and its search for lower states, in the DFT code, 2 runs (65 atoms): 91 to 108 s each on one H100.", "r²SCAN+rVV10 single point of a clean slab, with the search for lower states, in the DFT code (64 atoms): 112 s on one H100.", "r²SCAN+rVV10 states of a free atom in the DFT code (1 atoms): 152 s on 8 vCPUs (AMD EPYC).", "r²SCAN+rVV10 single points for the adatom's vibrations in the DFT code, 2 runs (65 atoms): 43 to 64 s each on one H100.", "PBEsol relaxation of a bulk metal in the DFT code (2 atoms): 8 s on 8 vCPUs (AMD EPYC).", "PBEsol relaxation of a clean slab, 2 runs (64 atoms): 28 to 269 s each on 16 vCPUs (AMD EPYC).", "PBEsol single point of a clean slab, with the search for lower states, in the DFT code (64 atoms): 269 s on 16 vCPUs (AMD EPYC).", "PBEsol states of a free atom in the DFT code (1 atoms): 26 s on 8 vCPUs (AMD EPYC).", "PBEsol points that settle a minimum, and its search for lower states, in the DFT code (65 atoms): 29 s on one H100.", "PBEsol points that settle a saddle, and its search for lower states, in the DFT code, 2 runs (65 atoms): 49 to 58 s each on one H100.", "RPBE relaxation of a bulk metal in the DFT code (2 atoms): 8 s on 8 vCPUs (AMD EPYC).", "RPBE relaxation of a clean slab, 2 runs (64 atoms): 25 to 265 s each on 16 vCPUs (AMD EPYC).", "RPBE single point of a clean slab, with the search for lower states, in the DFT code (64 atoms): 279 s on 16 vCPUs (AMD EPYC).", "RPBE states of a free atom in the DFT code (1 atoms): 30 s on 8 vCPUs (AMD EPYC).", "RPBE points that settle a minimum, and its search for lower states, in the DFT code (65 atoms): 31 s on one H100.", "RPBE points that settle a saddle, and its search for lower states, in the DFT code, 2 runs (65 atoms): 38 to 50 s each on one H100."]}